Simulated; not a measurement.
{"formula": "CaPd2F11", "space_group": "I4/mcm", "property": "surface energy and work function", "of": {"face": "(1 0 0)", "termination": "half a plane of CaF, with 2 F at 0.50 Å beneath it as cut"}, "method": {"name": "r²SCAN on a slab", "program": "dft", "known_error": "In our r²SCAN tests on four faces of Fe and Ni, work functions were 0.25 to 1.0 eV too low, and Fe's mean surface energy matched measurement; other magnets' are untested."}, "notes": ["The slab was started in the crystal's magnetic order, and no other was tried at the face.", "The surface stress is rough: in our test on one face of a metal, it went from 0.8 to 1.9 N/m with the mesh and the thickness.", "The cut leaves half of one plane on each side, and a face that ends in a whole plane can have very different values.", "The cut breaks 8.9 Ca–F (2.38 Å) and 2.2 Pd–F (2.01 Å) bonds per nm², for the two new faces together.", "The slab is bare and stoichiometric. A learned potential (PET-OMat) chose its cut and starting positions, from which r²SCAN relaxed it, with its middle held. A reconstruction may have been missed, and no other thickness was tried.", "The remaining notes are on the crystal's structure and ground state.", "Without a U, r²SCAN can turn an insulating oxide or halide with moments into a metal.", "r²SCAN can give a metal moments that are too large, or that the real one lacks, and can choose the wrong order."], "caution": "Some of these results are doubtful; see the notes after them.", "structure": {"cell": {"a": 8.757, "c": 10.24}, "sites": [["Ca", "4a", 0, 0, 0.25], ["Pd", "8h", 0.162, 0.662, 0], ["F", "4d", 0, 0.5, 0], ["F", "8h", 0.309, 0.809, 0], ["F", "32m", 0.0568, 0.2261, 0.3692]], "relaxed_in": "r²SCAN", "starting_structure": "a calculated one from the Alexandria database", "slab": {"atoms": 84, "thickness_A": 13.1, "surface_cell": {"a": 8.76, "b": 10.24, "gamma": 90.0}}}, "values": {"surface_energy_J_per_m2": 0.26, "work_function_eV": 9.35, "tensile_surface_stress_averaged_over_directions_N_per_m": 0.3, "outer_atoms_move_out_from_slab_middle_A": {"F": -0.03, "Ca": -1.59}}, "ground_state": {"method": "r²SCAN", "program": "dft", "energy_above_hull_meV_per_atom": 31, "magnetic_order": "ferromagnetic", "kind_of_order_is_decided_in_this_method": false}, "notes_on_the_results": {"notes": ["The work function lies outside the usual range, so it may be wrong.", "Relaxing forms new Pd–F bonds of 2.03 Å in place of severed ones.", "It moves F atoms by up to 2.7 Å, so the values are of a face that has rearranged, and may no longer end as it was cut.", "The atoms of so soft a crystal can stay where the learned potential left them, with forces under the limit, so the outer atoms' moves are unsure.", "Another cut of this face gives 0.23 J/m².", "The remaining notes are on the crystal's structure and ground state.", "The magnetic order is undecided, since the lowest states are too close to rank with confidence.", "The ground state's Fermi level lies about 0.2 eV below a gap of about 1.6 eV, with 2 holes between them for every 28 atoms."]}, "run_times": {"this_property": ["The learned potential PET-OMat, first guess at the structure, which DFT may not use (28 atoms): 11 s on 4 vCPUs (Intel Xeon).", "The learned potential PET-OMat, screening and relaxations of candidate slabs, 4 runs: from 3.9 min (at most 96 atoms, 1 face) to 8.8 min (at most 96 atoms, 6 faces) on 16 vCPUs, summing to 26 min.", "r²SCAN relaxation in a fixed cell, 4 runs (spin-polarised, cell with vacuum): from 3.0 min (84 atoms, 20 k-points, 5 steps) to 12 min (84 atoms, 20 k-points, 7 steps) on 16 vCPUs (Intel Xeon), summing to 25 min.", "r²SCAN single point, 7 runs (spin-polarised): from 2.9 min (28 atoms, 595 k-points) to 12 min (84 atoms, 42 k-points, cell with vacuum) on 16 vCPUs (Intel Xeon), summing to 38 min.", "Together these used 24 vCPU-hours.", "These runs were for 4 cuts of its faces together."]}}